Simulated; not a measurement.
{"formula": "Fe3Co4Ge2", "space_group": "P-3m1", "property": "magnetic moments under pressure", "method": {"name": "r²SCAN, from cells of slightly less and more volume with the shape and atoms relaxed, at 0 K", "program": "dft", "known_error": "In our tests of r²SCAN on three strongly magnetic metals, the net moment's fall with pressure was within 12% of the measured one in two of them, but three times too small in YFe₂, and in 29 crystals whose d ln m/d ln V was 1 or more, another meta-GGA found no magnetic order in half, and typically differed by a factor of two in the rest."}, "notes": ["The remaining notes are on the crystal's structure and ground state.", "r²SCAN puts the magnetic metals Cr, Fe and Co too low in energy beside many of their compounds, so one that has been made can seem unstable, most of all where that element is among its competing phases.", "r²SCAN can give a metal moments that are too large, or that the real one lacks, and can choose the wrong order."], "structure": {"cell": {"a": 4.019, "c": 7.465}, "sites": [["Fe", "1a", 0, 0, 0], ["Fe", "2d", "1/3", "2/3", 0.4375], ["Co", "2c", 0, 0, 0.3322], ["Co", "2d", "1/3", "2/3", 0.1077], ["Ge", "2d", "1/3", "2/3", 0.7775]], "relaxed_in": "r²SCAN", "starting_structure": "a calculated one from the Alexandria database"}, "values": {"log_moment_slope_with_log_volume": 0.81, "hydrostatic_bulk_modulus_GPa": 182}, "ground_state": {"method": "r²SCAN", "program": "dft", "energy_above_hull_meV_per_atom": 33, "magnetic_order": "ferromagnetic"}, "notes_on_the_results": {"notes": ["With 2% less and more volume (steps of 0.02 in ln V), and the shape and atoms relaxed, in the same magnetic order, the pressure changes by +3.82 and −3.46 GPa, which is a bulk modulus of 182 GPa. Each 1% of volume changes a by 0.32% and c by 0.35%.", "The integral of the spin density's size, which is 1.78 μB per atom, changes by −1.62% when squeezed and by +1.60% when stretched, so d ln m/d ln V is 0.81. The net moment changes by −0.233 and +0.233 μB per formula unit."]}, "run_times": {"this_property": ["r²SCAN relaxation in a fixed cell, 7 runs (9 atoms, 1,029 k-points, spin-polarised): from 17 s (2 steps) to 27 s (3 steps) on 16 vCPUs (AMD EPYC), summing to 2.7 min."]}}